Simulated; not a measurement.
{"title": "A matched pair for the selective deposition of Ru: Ru(tmm)(CO)₃, with SiMe₃(NMe₂) as the inhibitor, on Ru(0001) and on dried SiO₂", "precursor": "Ru(tmm)(CO)₃ [tricarbonyl(trimethylenemethane)ruthenium]", "inhibitor": "SiMe₃(NMe₂) [(dimethylamino)trimethylsilane]", "co-reactant": "H₂ [hydrogen]", "series": ["Selective deposition: Ru(tmm)(CO)₃ [tricarbonyl(trimethylenemethane)ruthenium], after SiMe₃(NMe₂) [(dimethylamino)trimethylsilane], on two surfaces. The first is bare Ru(0001), and the second is each member in turn"], "method": "Plane-wave PAW DFT, on periodic slabs. Learned potentials quenched any glass and proposed the poses and paths, and r²SCAN+rVV10 refined the lowest, so it gives the structures, bond lengths and charges. The other functionals' energies are single points on those structures, with hybrids only where the slab has a gap. A lower pose or path may exist, and only a few sorts of first reaction were searched. On a layer those were up to three sorts at what is left of the surface, and one attack on the inhibitor.", "known_errors": "Such calculations failed our test of whether they predict a measured selectivity. A kinetic rule, which we fixed beforehand, turned their energies into a call of growth on one surface, on the other, or with no selectivity. It was right for 22 of 50 published cases (44%), where always saying “no selectivity” is right for 25. Of the 25 selective cases it got 6 and had 3 backwards, and it called 9 of the other 25 selective. Where all the functionals agreed it was right for 19 of 38. On 24 further cases it got 11, as does that same guess. This tests the slabs, the energies and that rule together, and says nothing of any one energy's accuracy. The simpler comparisons of rates that are given here weren't tested themselves, and neither they nor the methods' agreement should be read as a forecast of whether or where a film grows. Each surface is one small, ideal patch, which is taken to stay as it is. A rate is that of the most reactive site that was found, however scarce, so a face with few such sites can seem as reactive as one with many. Steps, grain boundaries, dirt, later reactions, the precursor's decomposition in the gas and the growth of nuclei are left out, so a ratio of first steps' rates isn't a film's selectivity. This method's transition states missed our check against measurements: r²SCAN+rVV10 put 18 of 19, mostly of small molecules on silicon and metals, lower against the gas than experiments do, and was off by 0.38 eV on average (76% of their mean size, or 3.7 decades in a rate at 250 °C), and rev-vdW-DF2 by 0.30 eV (59%). A second check judged r²SCAN+rVV10's mean errors by pass marks that we fixed beforehand. Its measurements are mostly of small molecules, and its desorptions mostly of weakly bound ones, near 200 K. The 55 free-energy barriers to desorption from metals were 22% off, mostly too high, which passes, but is no better than guessing one value for all (rev-vdW-DF2 was 30% off, mostly too low, and misses). Without Au and Ag r²SCAN+rVV10's error is 32%, which would miss. The 31 on bare oxides and graphite were 18% off, which passes (rev-vdW-DF2 was 29% off, and misses). The 20 prefactors of desorption were 1.5 decades off, mostly too high, which only just passes, but is no better than guessing one value for all. The 16 free-energy barriers to a first reaction on metals were 26% off, mostly too low, which misses (rev-vdW-DF2 was 26% off, mostly too low, and misses). The 14 free-energy barriers to a layer's decomposition on metals were 51% off, mostly too high, which misses, and is no better than guessing one value for all (rev-vdW-DF2 was 50% off, and misses). The worst was four times too high, in a perfect layer that left its fragments no free site, and 3 more layers gave no value. The 10 chances that a precursor reacts at a collision were 4.2 decades off, too high in 8, which misses, and is no better than guessing one value for all (rev-vdW-DF2 was 4.0 decades off, too high in 8, and misses). About half of those references are our estimates from the dose that saturates a face, whereas the calculation is for its best site. The 12 chances that H₂ or CH₄ reacts at a collision with a metal were 1.6 decades off, too high in 12, which passes (rev-vdW-DF2 was 1.0 decades off, too high in 10, and passes). The 43 full layers' densities were 27% off, which misses. On metals the outcome was right for 42 of 43 molecules that react on heating, and 18 of 27 that leave whole, which misses. Another 5 of its slowest cases hadn't ended. No rate was checked for a precursor of Mo, Ru or Hf, on a native oxide, or for any precursor on a layer. The dried SiO₂ slab isn't in its lowest form. The values here count from the slab as it was prepared, unless they say otherwise. ", "definitions": "Energies are electronic ones, in eV, with no zero-point term. A binding energy, a top and a reaction energy count from the surface and the molecule apart, and are negative where they lie lower. A reaction's top is its highest saddle, or what stands in for one, and its products may lie higher still. Its barrier is that top above the whole molecule's bound state, as it's given. No barrier was searched between that state and the gas or a path's start, so the desorption barrier is taken as the binding's size. A reaction's values are those of the site where its path was followed, and its product may lie lower at another. A table of the fastest reaction's rates takes each method's own fastest at each temperature. But on a layer each reaction's way in from the gas was followed too, and gives the top where it's the harder step. A layer's loss counts from the intact layer, with any co-reactant apart. It's that of one of the better-held molecules, so a weaker one may go sooner, and the last ones later. A method that has no value for it is given r²SCAN+rVV10's in the fates. Those and the uptakes are a freshly dosed layer's, before any co-reactant. A star marks what is bound to the surface, and ·H a molecule or ligand that has taken up a hydrogen.", "rates": {"about": "Rates are by transition-state theory, from each named method's energies on r²SCAN+rVV10's structures, with a value for each temperature. The spread is the range of the methods' logarithms. rev-vdW-DF2 and optB88-vdW are close kin, so their agreement shows little. Gases are ideal, with their translation, rigid rotation, symmetry number and spin. Calculated vibrations are r²SCAN+rVV10's harmonic ones, of the whole molecule and of the surface's light atoms that it engages. A small imaginary one counts as real, and any under 50 cm⁻¹ is raised to that. Estimated vibrations come from a rule of ours, which turns a gas's rigid motions into soft vibrations and is fitted to calculated ones, so their prefactors are only typical ones. On 919 calculated states, most of them outside that fit, it misses the free energy's thermal part by 12% on average (about 13-fold in a rate at 280 °C), and by far more with bulky ligands, so it's shifted to match a like calculated state where there is one. For a bulky precursor that is bonded or reacting on an insulator's layer, that shift instead comes from fits of ours to how tightly its structure is held, made on about 4,000 calculated states. With each face left out in turn, they miss those states' thermal part by 5% on average (about threefold in a rate at 250 °C). They're less sure in the most crowded states, and at a top that is no saddle. On a conductor's layer the same fits are used, and are less sure, since they were made on insulators. They're corrected there by half of their mean miss on the clean face, for that precursor or else for others. Every site is taken to cover 0.2 nm², to match the calculated one, to ignore its neighbours and to trap each molecule that strikes it while it's empty. Desorption follows from that by detailed balance. “At once” marks a constant over kT/h, about 10¹³ s⁻¹, where this theory fails and no spread is given. A reaction's rate is how fast an unreacted site is converted for good, if that were its only reaction. A product can fall back until its by-product leaves, or until a further step uses it up, which is assumed to take a second. Only the time that a site spends unreacted is counted, unless a reaction's note says otherwise, so a rate can exceed that step's. A layer's group that leaves as a molecule counts as lost only once it's in the gas. An H atom that splits off an arriving molecule on a metal is assumed not to return. The rate includes the wait for a molecule, so it can't exceed the collisions, and methods that all reach that limit may still differ on the barrier. Tunnelling, other conformers and a weakly bound molecule's free gliding are left out, so the spread isn't the whole error. These are single steps on an ideal face, and not rates of growth.", "celsius": [150, 250, 350], "pressures_Pa": {"precursor": 10, "inhibitor": 100, "co-reactant": 100}}, "surfaces": {"Ru(0001)": {"is": "bare Ru(0001)", "work_function_eV": {"r²SCAN+rVV10": 5.15}}, "dried SiO₂": {"is": "dried amorphous SiO₂, with strained, exposed Si and 1.4 free OH per nm²", "note": "This is one patch of 1.5 nm² of one glass, whose sites differ from each other and from other patches'. It has strained small rings, and hollows about 5 Å deep. Its two silanols are a vicinal pair, with no hydrogen bond. One top Si is strongly flattened, and may be unusually reactive.", "slab's_band_edges_from_the_vacuum_eV": {"r²SCAN+rVV10": {"highest_filled": -8.0, "lowest_empty": -2.2}, "HSE06-D3(BJ)": {"highest_filled": -8.93, "lowest_empty": -2.02}}}}, "precursor_on_the_clean_surfaces": {"Ru(0001)": {"cell": "1.01 nm², 64 atoms before the gas, 3×3 k-points and 540 eV", "doubts": ["Some of these results are doubtful; see the notes after them."], "whole_molecule": {"held_by": "10 bonds between its C and the face's Ru, 3 bonds between its Ru and the face's Ru and 1 bond between its O and the face's Ru", "shortest_distances_Å": {"its C to the face's Ru": 2.0, "its Ru to the face's Ru": 2.66, "its O to the face's Ru": 2.19}, "its_most_stretched_bond": "Ru–C, by 61%", "bader_charge_of_the_bound_molecule_e": -1.39, "binding_energy_eV": {"r²SCAN+rVV10": -4.17, "rev-vdW-DF2": -3.54, "optB88-vdW": -3.2, "spread": "0.97 eV (23%)"}, "vibrations": "calculated", "desorption": {"log10_prefactor_per_second_at_250_C": 18.9, "log10_rate_constant_per_second": {"r²SCAN+rVV10": [-32.3, -22.5, -15.8], "rev-vdW-DF2": [-24.7, -16.3, -10.7], "optB88-vdW": [-20.7, -13.1, -8.0], "spread": [11.6, 9.4, 7.8]}}}, "fastest_reaction_by_r²SCAN+rVV10_at_250_C": {"equation": "Ru(tmm)(CO)₃ → C₇H₅O₃Ru* + H*, by C–H scission", "doubts": ["Its top is the highest structure on the lowest way through all that DFT's search calculated, and may be no true saddle.", "Some of these results are doubtful; see the notes after them."], "sort": "scission of one of its C–H bonds", "lengths_at_its_top_Å": {"C–H, parting": 1.57}, "bader_charge_of_the_gas's_atoms_at_its_end_e": -1.74, "reaction_energy_eV": {"r²SCAN+rVV10": -4.55, "rev-vdW-DF2": -3.88, "optB88-vdW": -3.49, "spread": "1.06 eV (23%)"}, "vibrations": "calculated", "log10_prefactor_per_second_at_250_C": 13.1, "notes_on_the_results": {"doubts": ["An approximate top stands in for its transition state, so its rate is rough."]}}, "other_reactions": [{"equation": "Ru(tmm)(CO)₃ → Ru(tmm)(CO)₂* + CO*", "doubts": ["Some of these results are doubtful; see the notes after them."], "r²SCAN+rVV10": {"reaction_energy_eV": -4.26}, "notes_on_the_results": {"doubts": ["At 250 °C its product mostly falls back.", "Its top has no imaginary vibration among the atoms that were moved, so it's very flat, or needs more of the face to move.", "Its reaction energy is that of a lower form of the product, to which no way was calculated."]}}], "notes_on_the_results": {"doubts": ["The bound molecule has a bond far longer than in the gas (Ru–C, by 61%), so it's only loosely called whole. Its binding, and the barriers that count from it, are those of a molecule that has already opened or partly come apart."]}}, "dried SiO₂": {"cell": "1.45 nm², 95 atoms before the gas, 1×1 k-points and 540 eV", "whole_molecule": {"held_by": "no bond or hydrogen bond, going by distances", "shortest_distances_Å": {"its O to the face's H": 2.33}, "bader_charge_of_the_bound_molecule_e": -0.01, "binding_energy_eV": {"r²SCAN+rVV10": -0.71, "rev-vdW-DF2": -0.55, "optB88-vdW": -0.89, "HSE06-D3(BJ)": -0.77, "ωB97M-V": -0.75, "spread": "0.34 eV (48%)"}, "vibrations": "calculated", "desorption": {"log10_prefactor_per_second_at_250_C": 17.6, "log10_rate_constant_per_second": {"r²SCAN+rVV10": [10.5, 11.9, 12.8], "rev-vdW-DF2": [12.4, "at once", "at once"], "optB88-vdW": [8.4, 10.2, 11.4], "HSE06-D3(BJ)": [9.8, 11.3, 12.3], "ωB97M-V": [10.1, 11.5, 12.5], "spread": [4.0, null, null]}}}, "fastest_reaction_by_r²SCAN+rVV10_at_250_C": {"equation": "O–H* + Ru(tmm)(CO)₃ → O–Ru(CO)₃(tmm·H)*", "doubts": ["Some of these results are doubtful; see the notes after them."], "sort": "addition of the face's O–H to its tmm ligand and its Ru", "lengths_at_its_top_Å": {"O–H, parting": 0.99, "H–C, forming": 1.91, "Ru–O, forming": 2.76}, "bader_charge_of_the_gas's_atoms_at_its_end_e": 0.7, "reaction_energy_eV": {"r²SCAN+rVV10": -1.03, "rev-vdW-DF2": -0.9, "optB88-vdW": -1.23, "HSE06-D3(BJ)": -1.05, "ωB97M-V": -1.12, "spread": "0.33 eV (32%)"}, "vibrations": "calculated", "log10_prefactor_per_second_at_250_C": 12.7, "notes_on_the_results": {"doubts": ["By r²SCAN+rVV10 at 250 °C its product mostly falls back, so its rate rests on the assumed further step, and would be higher if that is quicker.", "One of its bonds parts where no saddle was located, so its saddle is that of another stage.", "Its saddle is very loose, or another motion's.", "A path with a saddle 0.62 eV lower was passed over, for its poorer product or its other stages.", "Its reaction energy is that of a lower form of the product, to which no way was calculated."]}}, "other_reactions": [{"equation": "Ru(tmm)(CO)₃ → Ru(tmm)(CO)₂* + CO", "r²SCAN+rVV10": {"reaction_energy_with_the_by_product_in_the_gas_eV": 0.91}, "notes_on_the_results": {"doubts": ["A path with a saddle 0.17 eV lower was passed over, for its poorer product or its other stages."]}}]}}, "inhibitor_on_the_clean_surfaces": {"Ru(0001)": {"cell": "1.01 nm², 64 atoms before the gas, 3×3 k-points and 510 eV", "whole_molecule": {"held_by": "1 bond between its N and the face's Ru", "shortest_distances_Å": {"its N to the face's Ru": 2.35}, "its_most_stretched_bond": "Si–N, by 5%", "bader_charge_of_the_bound_molecule_e": 0.03, "binding_energy_eV": {"r²SCAN+rVV10": -1.45, "rev-vdW-DF2": -1.1, "optB88-vdW": -1.15, "spread": "0.35 eV (24%)"}, "vibrations": "calculated", "desorption": {"log10_rate_constant_per_second": {"r²SCAN+rVV10": [1.7, 5.0, 7.2], "rev-vdW-DF2": [5.9, 8.4, 10.0], "optB88-vdW": [5.3, 7.9, 9.6], "spread": [4.2, 3.4, 2.8]}}}, "fastest_reaction_by_r²SCAN+rVV10_at_250_C": {"equation": "SiMe₃(NMe₂) → C₅H₁₄NSi* + H*, by C–H scission", "doubts": ["Some of these results are doubtful; see the notes after them."], "sort": "scission of one of its C–H bonds", "lengths_at_its_top_Å": {"C–H, parting": 1.45}, "bader_charge_of_the_gas's_atoms_at_its_end_e": -0.6, "reaction_energy_eV": {"r²SCAN+rVV10": -2.25, "rev-vdW-DF2": -1.81, "optB88-vdW": -1.68, "spread": "0.57 eV (25%)"}, "vibrations": "calculated", "notes_on_the_results": {"doubts": ["Its reaction energy is that of a lower form of the product, to which no way was calculated."]}}, "other_reactions": [{"equation": "SiMe₃(NMe₂) → SiMe₃* + NMe₂*", "doubts": ["Some of these results are doubtful; see the notes after them."], "r²SCAN+rVV10": {"reaction_energy_eV": -2.14}, "notes_on_the_results": {"doubts": ["No path was found.", "On its path the molecule comes near its periodic image, so the values include that contact.", "Its reaction energy is that of a lower form of the product, to which no way was calculated."]}}]}, "dried SiO₂": {"cell": "1.45 nm², 95 atoms before the gas, 1×1 k-points and 540 eV", "whole_molecule": {"held_by": "1 bond between its N and the face's Si", "shortest_distances_Å": {"its N to the face's Si": 1.94}, "its_most_stretched_bond": "Si–N, by 7%", "bader_charge_of_the_bound_molecule_e": 0.08, "binding_energy_eV": {"rev-vdW-DF2": -1.71, "optB88-vdW": -1.95, "ωB97M-V": -1.93}, "vibrations": "calculated", "desorption": {"log10_rate_constant_per_second": {"rev-vdW-DF2": [1.4, 5.0, 7.3], "optB88-vdW": [-1.4, 2.7, 5.4], "HSE06-D3(BJ)": [-0.3, 6.2], "ωB97M-V": [-1.3, 2.8, 5.5]}}}, "fastest_reaction_by_r²SCAN+rVV10_at_250_C": {"equation": "SiMe₃(NMe₂) → SiMe₃* + NMe₂*, opening one of the face's Si–O bonds", "doubts": ["Some of these results are doubtful; see the notes after them."], "sort": "scission of its Si–NMe₂ bond", "lengths_at_its_top_Å": {"Si–N, parting": 2.02, "O–Si, parting": 2.57, "Si–O, forming": 2.04, "N–Si, forming": 1.81}, "bader_charge_of_the_gas's_atoms_at_its_end_e": 0.1, "reaction_energy_eV": {"r²SCAN+rVV10": -3.64, "rev-vdW-DF2": -3.23, "optB88-vdW": -3.58, "HSE06-D3(BJ)": -3.78, "ωB97M-V": -3.63, "spread": "0.55 eV (15%)"}, "vibrations": "calculated and estimated", "notes_on_the_results": {"doubts": ["Its top has no imaginary vibration among the atoms that were moved, so it's very flat, or needs more of the face to move.", "A path with a saddle 0.14 eV lower was passed over, for its poorer product or its other stages."]}}, "other_reactions": [{"equation": "O–H* + SiMe₃(NMe₂) → O–SiMe₃* + HNMe₂", "r²SCAN+rVV10": {"reaction_energy_with_the_by_product_in_the_gas_eV": -1.03}}]}}, "inhibitor_layers": {"Ru(0001)": {"form": "a layer of SiC₅H₁₄N from SiMe₃(NMe₂), held by C–Ru and N–Ru bonds (SiMe₃(NMe₂) → SiC₅H₁₄N* + ½ H₂)", "molecules_in_the_cell": 3, "molecules_per_nm2": 1.9, "height_Å": 5.4, "bonds_to_the_face": {"C–Ru": {"for_each_molecule": 3.0, "mean_Å": 2.33}, "N–Ru": {"for_each_molecule": 1.0, "mean_Å": 2.34}}, "share_of_the_face_hidden_from_above": 0.8, "widest_opening_from_above_Å": 1.8, "widest_opening_with_one_missing_Å": 7.6, "energy_of_adding_the_first_eV": {"r²SCAN+rVV10": -1.65, "rev-vdW-DF2": -1.35, "optB88-vdW": -1.29, "spread": "0.36 eV (22%)"}, "loss_by_heat": {"equation": "C₅H₁₄NSi* → CH₂* + C₄H₁₂NSi*", "doubts": ["Only the scission of one of each molecule's Si–C bonds was searched. Its other bonds may part far sooner.", "Some of these results are doubtful; see the notes after them."], "reaction_energy_eV": {"r²SCAN+rVV10": -0.73, "rev-vdW-DF2": -0.68, "optB88-vdW": -0.59, "spread": "0.14 eV (19%)"}, "vibrations": "calculated and estimated", "log10_rate_of_crossing_its_top_per_molecule_per_second": {"r²SCAN+rVV10": [10.1, 10.6, 11.0], "rev-vdW-DF2": [10.3, 10.8, 11.1], "optB88-vdW": [9.4, 10.1, 10.5], "spread": [0.9, 0.7, 0.6]}, "notes_on_the_results": {"doubts": ["By r²SCAN+rVV10 at 250 °C its product mostly falls back, so its rate of crossing is an upper limit on its decomposing by this path.", "Another proposed path, which might be lower, came to nothing in DFT.", "In C₅H₁₄NSi* → CH₂* + C₄H₁₂NSi* nothing was followed to the gas. Its products were reached by no joined path, and may still lie far above their lowest places. So the molecule may decompose nearly as fast as it crosses that top.", "Its reaction energy is that of a lower form of the product, to which no way was calculated."]}}, "loss_by_H₂": {"equation": "C₅H₁₄NSi* + H₂ → SiMe₃(NMe₂) + H*", "doubts": ["Some of these results are doubtful; see the notes after them."], "reaction_energy_with_the_by_product_in_the_gas_eV": {"r²SCAN+rVV10": 0.61, "rev-vdW-DF2": 0.45, "optB88-vdW": 0.54, "spread": "0.16 eV (26%)"}, "vibrations": "calculated", "log10_rate_per_molecule_per_second": {"r²SCAN+rVV10": [-1.6, 2.5, 4.5], "rev-vdW-DF2": [1.6, 3.6, 3.9], "optB88-vdW": [2.0, 3.4, 3.5], "spread": [3.6, 1.1, 1.0]}, "notes_on_the_results": {"doubts": ["This is of H₂'s binding. The face has rearranged under the bound molecule, in that 2 of its Ru–C and 1 of its Ru–H bonds parted. The binding includes that, and no barrier to it was searched for.", "This is of H₂'s binding. The bound molecule has a bond far longer than in the gas (H–H, by 31%), so it's only loosely called whole.", "The layer is crowded, in that its weakest molecule gains 0.4 eV less than a lone one in r²SCAN+rVV10. Any one molecule's loss can relieve that, so a fast loss may only thin the layer."]}}}, "dried SiO₂": {"form": "a layer of SiC₃H₉ and C₂H₆N from SiMe₃(NMe₂), held by Si–O bonds, in which each molecule has opened one of the face's own bonds (SiMe₃(NMe₂) → SiC₃H₉* + C₂H₆N*)", "doubts": ["Some of these results are doubtful; see the notes after them."], "molecules_in_the_cell": 1, "molecules_per_nm2": 0.7, "height_Å": 3.1, "bonds_to_the_face_of_its_largest_fragment": {"Si–O": {"for_each_molecule": 1.0, "mean_Å": 1.65}}, "share_of_the_face_hidden_from_above": 0.36, "widest_opening_from_above_Å": 7.0, "face's_protons_left_in_the_cell": {"O–H": 2}, "energy_of_adding_the_first_eV": {"r²SCAN+rVV10": -3.64, "rev-vdW-DF2": -3.22, "optB88-vdW": -3.58, "HSE06-D3(BJ)": -3.79, "ωB97M-V": -3.63, "spread": "0.57 eV (16%)"}, "notes_on_the_results": {"doubts": ["The layer that we call full hides 36% of the face, not counting the face's own groups, and has an opening 7.0 Å wide. One more molecule can be added, and only our criterion on its energy stops the layer there."]}}}, "precursor_on_a_full_layer": {"Ru(0001)": {"note": "These take the layer as given, though r²SCAN+rVV10 doesn't show it to stay at 150 or 250 or 350 °C.", "cell": "1.57 nm², with 163 atoms in the slab and its layer, 2×2 k-points and a cutoff of 540 eV", "not_searched": ["No attack on the inhibitor was searched, since none of the usual sorts suits it and this precursor."], "whole_molecule": {"held_by": "no bond or hydrogen bond, going by distances", "shortest_distances_Å": {"its O to an inhibitor's H": 2.4}, "height_of_its_Ru_above_the_undisturbed_layer's_highest_heavy_atom_Å": 2.3, "bader_charge_of_the_bound_molecule_e": -0.02, "binding_energy_eV": {"r²SCAN+rVV10": -0.45, "rev-vdW-DF2": -0.33, "optB88-vdW": -0.55, "spread": "0.22 eV (49%)"}, "vibrations": "estimated", "desorption": {"log10_rate_constant_per_second": {"r²SCAN+rVV10": ["at once", "at once", "at once"], "rev-vdW-DF2": ["at once", "at once", "at once"], "optB88-vdW": [12.3, "at once", "at once"]}}}, "notes_on_the_results": {"doubts": ["The whole precursor binds more strongly once it has entered between the inhibitors, which is listed as a reaction."]}}, "dried SiO₂": {"cell": "1.45 nm², with 117 atoms in the slab and its layer, 1×1 k-points and a cutoff of 540 eV", "whole_molecule": {"held_by": "no bond or hydrogen bond, going by distances", "shortest_distances_Å": {"its H to the face's Si": 2.91}, "height_of_its_Ru_above_the_undisturbed_layer's_highest_heavy_atom_Å": -1.0, "bader_charge_of_the_bound_molecule_e": -0.01, "binding_energy_eV": {"r²SCAN+rVV10": -0.75, "rev-vdW-DF2": -0.59, "optB88-vdW": -0.94, "HSE06-D3(BJ)": -0.78, "ωB97M-V": -0.8, "spread": "0.35 eV (47%)"}, "vibrations": "estimated", "desorption": {"log10_prefactor_per_second_at_250_C": 17.6, "log10_rate_constant_per_second": {"r²SCAN+rVV10": [9.9, 11.4, 12.4], "rev-vdW-DF2": [11.9, 13.0, "at once"], "optB88-vdW": [7.7, 9.6, 10.9], "HSE06-D3(BJ)": [9.5, 11.1, 12.1], "ωB97M-V": [9.3, 10.9, 12.0], "spread": [4.2, 3.4, null]}}}, "fastest_reaction_by_r²SCAN+rVV10_at_250_C": {"equation": "O–H* + Ru(tmm)(CO)₃ → O–Ru(CO)₃(tmm·H)*", "doubts": ["Some of these results are doubtful; see the notes after them."], "sort": "addition of the face's O–H to its tmm ligand and its Ru", "lengths_at_its_top_Å": {"O–H, parting": 0.99, "H–C, forming": 1.99, "Ru–O, forming": 2.67}, "vibrations": "calculated and estimated", "log10_prefactor_per_second_at_250_C": 12.7, "notes_on_the_results": {"doubts": ["By r²SCAN+rVV10 at 250 °C its product mostly falls back, so its rate rests on the assumed further step, and would be higher if that is quicker."]}}, "other_reactions": [{"equation": "Ru(tmm)(CO)₃ → Ru(tmm)(CO)₂* + CO", "r²SCAN+rVV10": {"reaction_energy_with_the_by_product_in_the_gas_eV": 0.89}}, {"equation": "[C₂H₆N]* + Ru(tmm)(CO)₃ → [C₂H₆N]Ru(tmm)(CO)₂* + CO, where the inhibitor's group is in square brackets", "r²SCAN+rVV10": {"reaction_energy_with_the_by_product_in_the_gas_eV": 1.32}}]}}, "precursor_on_a_layer_with_one_molecule_missing": {"Ru(0001)": {"note": "These take the layer as given, though r²SCAN+rVV10 doesn't show it to stay at 150 or 250 or 350 °C.", "cell": "1.57 nm², with 142 atoms in the slab and its layer, 2×2 k-points and a cutoff of 540 eV", "not_searched": ["No further reaction was searched, since in the learned potential the precursor reacts freely with the face itself."], "whole_molecule": {"held_by": "bonding of its C to the face's Ru, bonding of its Ru to the face's Ru and bonding of its O to the face's Ru", "shortest_distances_Å": {"its Ru to the face's Ru": 2.62, "its C to the face's Ru": 1.95}, "height_of_its_Ru_above_the_undisturbed_layer's_highest_heavy_atom_Å": -2.3, "bader_charge_of_the_bound_molecule_e": -1.38, "binding_energy_eV": {"r²SCAN+rVV10": -3.9, "rev-vdW-DF2": -3.33, "optB88-vdW": -3.19, "spread": "0.71 eV (18%)"}, "vibrations": "estimated", "desorption": {"log10_prefactor_per_second_at_250_C": 19.0, "log10_rate_constant_per_second": {"r²SCAN+rVV10": [-27.3, -18.4, -12.4], "rev-vdW-DF2": [-20.4, -12.9, -7.8], "optB88-vdW": [-18.8, -11.6, -6.7], "spread": [8.5, 6.8, 5.7]}}}, "fastest_reaction_by_r²SCAN+rVV10_at_250_C": {"equation": "Ru(tmm)(CO)₃ → Ru(tmm)(CO)₂* + CO*", "doubts": ["Some of these results are doubtful; see the notes after them."], "sort": "scission of its Ru–CO bond", "reaction_energy_eV": {"r²SCAN+rVV10": -3.65, "rev-vdW-DF2": -2.98, "optB88-vdW": -2.99, "spread": "0.67 eV (18%)"}, "vibrations": "estimated", "notes_on_the_results": {"doubts": ["Its energy rises all the way to its products, with no transition state. By r²SCAN+rVV10 at 250 °C its product mostly falls back, so its rate rests on the assumed further step, and would be higher if that is quicker, as when its parts move apart on the metal or one of them desorbs."]}}}, "dried SiO₂": "The cell holds one molecule, so this is the clean surface."}, "comparison": {"about": "These are calculated steps on ideal slabs, and no forecast of whether or where a film grows, even where the methods agree. A rule that we built on such steps called 22 of 50 published cases of selective deposition rightly (44%), where always saying “no selectivity” gets 25. What follows comes from the same states as the rates above. The precursor's uptake is how often an empty site gains it for at least a second. Where the bound molecule stays that long, every collision is assumed to count, less any that a calculated saddle before that state turns back. Otherwise it's the collisions times the chance of its likeliest reaction that leaves its central atom there. It has a range where a product can fall back or carry that atom off, or where the whole molecule, if it ignored its neighbours, would fill most sites but leaves within a second, as the further step that uses that state up takes a second or no time. Where r²SCAN+rVV10 has a by-product leave within that second, its calculated exit is the further step, and gives no range. By our own criterion the inhibitor stays where a lone molecule takes the layer's form within 100 s at 100 Pa, and then can't return to the gas within a second. A form that loses an H to a metal, or an acidic one to a bare metallic nitride's N or a metal's adsorbed O (whose hop to the metal is assumed), stays instead unless it's over 0.2 eV uphill in free energy, with that H adsorbed or gone as H₂ at 0.1 Pa, and always where we lack the H's energy. The layer is then taken to be complete, unless heat removes one of its molecules, or takes one over the top of a scission on a metal (other than a β hydrogen's), within a second, which may only thin it, and the precursor then has no rate. Nor has it where a form that wouldn't last crosses such a top, or loses one of two fragments other than H, sooner than it returns to the gas. Otherwise, where no form stays the surface is taken to be clean, though a few molecules may still break there, and where only another form does, whose layer wasn't calculated, the precursor has no rate. A layer is full by our own cut-off on what a further molecule gains, and a missing molecule's site is as it was before the inhibitor came. Further bonds, cross-links and reactions of a molecule's leftover ligands are left out, and only a few sorts of loss were searched. A form that has given off a by-product is assumed not to return, though on a hydroxylated oxide it might, by taking a neighbouring OH's proton.", "the_inhibitor's_fate": {"Ru(0001)": {"note": "These leave out a possible way of decomposing, which wasn't searched.", "r²SCAN+rVV10": ["thins or decomposes", "thins or decomposes", "thins or decomposes"], "rev-vdW-DF2": ["thins or decomposes", "thins or decomposes", "thins or decomposes"], "optB88-vdW": ["thins or decomposes", "thins or decomposes", "thins or decomposes"]}, "dried SiO₂": {"note": "These leave out its decomposition, which has no calculated rate.", "r²SCAN+rVV10": ["stays", "stays", "stays"], "rev-vdW-DF2": ["stays", "stays", "stays"], "optB88-vdW": ["stays", "stays", "stays"], "HSE06-D3(BJ)": ["stays", "stays", "stays"], "ωB97M-V": ["stays", "stays", "stays"]}}, "log10_of_the_precursor's_uptake_on_Ru(0001)_over_that_on_dried SiO₂": {"without the inhibitor": {"r²SCAN+rVV10": [8.3, "7.6 to 9.1", "7.2 to 10.4"], "rev-vdW-DF2": [9.1, "8.2 to 10.2", "7.7 to 11.4"], "optB88-vdW": [5.2, "5.1 to 7.1", "5.0 to 8.8"], "spread": [3.9, 3.1, 2.7]}}, "at_250_C": {"the inhibitor": "By r²SCAN+rVV10, on Ru(0001) the inhibitor thins or decomposes, and on dried SiO₂ it stays. On Ru(0001) heat breaks up a better-held molecule of the layer in very roughly 10^-11 s (C₅H₁₄NSi* → CH₂* + C₄H₁₂NSi*, -0.7 eV), though its fragments may rejoin. What that leaves can differ from the calculated gap. On Ru(0001) H₂ removes a better-held molecule of the layer in about 10^-3 s (C₅H₁₄NSi* + H₂ → SiMe₃(NMe₂) + H*, +0.6 eV), which may only thin it, as it's crowded. What that leaves can differ from the calculated gap. On dried SiO₂ one more molecule would still lower the free energy, by about 0.2 eV, so a real layer may be denser, and may block better. On dried SiO₂ the layer that we call full hides only 36% of the face, not counting any groups of the face's own. On dried SiO₂ no rate is given for the layer's loss by heat or H₂.", "without the inhibitor": "By r²SCAN+rVV10, on Ru(0001) the precursor binds by 4.2 eV and stays, and is assumed to be taken up at every collision, which is an upper limit, as any barrier on its way in is left out. On Ru(0001) its bound state already has a bond far longer than in the gas, and so is partly reacted. On dried SiO₂ the precursor is taken up by reacting (O–H* + Ru(tmm)(CO)₃ → O–Ru(CO)₃(tmm·H)*), at about 10^-5 s⁻¹, or at about 10^-3 s⁻¹ if that product, which can fall back, is used up at once. On dried SiO₂ part of that reaction's way has no calculated top, so the rate may be too high. On dried SiO₂ that reaction may have an easier way than the one that is given, so the rate may be too low. Its calculated uptake is at least tenfold faster on Ru(0001) by all 3 methods."}}, "run_times": {"about": "Measured hours of all the calculations that this pair draws on, most of which other records share. A card is a GPU.", "programs": ["dft", "dft", "PET-MAD-S 1.6.0", "simple-dftd3 1.7"], "r²SCAN+rVV10": {"core_hours": 1728.82}, "rev-vdW-DF2": {"core_hours": 163.1}, "optB88-vdW": {"core_hours": 180.29}, "HSE06-D3(BJ)": {"core_hours": 45.56, "card_hours": 0.01}, "ωB97M-V": {"core_hours": 162.25, "card_hours": 0.02}, "searches, and other runs": {"core_hours": 631.98, "card_hours": 0.22}}}